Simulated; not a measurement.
{"formula": "Sc3Co2RuSn3", "space_group": "P-62m", "property": "Mössbauer parameters", "of": {"nucleus": "119Sn"}, "method": {"name": "r²SCAN", "program": "dft", "known_error": "In our tests its isomer shifts missed 27 measured ones by 0.12 mm/s on average, and its splittings were typically a quarter off, and too large for tin(II)."}, "notes": ["The parameters are for atoms at rest. Velocities are for the γ ray of 23.87 keV. The splitting has the sign of eQVzz, for the excited level's tabulated quadrupole moment Q of −132 mb (Stone, IAEA, INDC(NDS)-0833, 2021).", "The hyperfine field rests on the calculated magnetic order, leaves out its orbital and dipolar parts, and isn't given as a value. At Sb in Pd₂MnSb it was 15% too large (Phys. Rev. C 13, OSTI 7362589).", "The isomer shift is against CaSnO₃ or SnO₂, from the density at the nucleus by a straight line that is fitted to the measured shifts of 27 sites. How well it ranks similar crystals hasn't been tested.", "Spin–orbit coupling is left out, which can move the gradients at and beside Sn. In our tests it moved some heavy elements' by next to nothing, and Bi's in Bi₂Se₃ by over half.", "The gradients are those of the magnetic state, whose order, uneven filling of the orbitals or slight distortion can give a site a gradient or an asymmetry that the structure's symmetry forbids.", "A range runs over a site's atoms, which the magnetic state makes differ.", "The remaining notes are on the crystal's structure and ground state.", "r²SCAN puts the magnetic metals Cr, Fe and Co too low in energy beside many of their compounds, so one that has been made can seem unstable, most of all where that element is among its competing phases.", "r²SCAN can give a metal moments that are too large, or that the real one lacks, and can choose the wrong order."], "caution": "The crystal's structure or ground state is in some doubt; see the notes after the results.", "structure": {"cell": {"a": 7.46, "c": 3.364}, "sites": [["Sc", "3f", 0.3867, 0, 0], ["Co", "2d", "1/3", "2/3", 0.5], ["Ru", "1a", 0, 0, 0], ["Sn", "3g", 0.7127, 0, 0.5]], "relaxed_in": "r²SCAN", "starting_structure": "a calculated one from the Alexandria database"}, "values": {"sites": {"Sn": {"isomer_shift_mm_per_s": 1.63, "quadrupole_splitting_mm_per_s": -1.32, "Vzz_1e21_V_per_m2": 15.9, "asymmetry": {"from": 0.05, "to": 0.09}, "Vzz_axis": "along c", "contact_hyperfine_field_T": null}}}, "ground_state": {"method": "r²SCAN", "program": "dft", "energy_above_hull_meV_per_atom": 63, "magnetic_order": "antiferromagnetic"}, "notes_on_the_results": {"notes": ["At Sn the calculation gives a contact hyperfine field of size 0.3 to 5.2 T.", "By Löwdin's projections, Sn's valence shell holds 1.36 s and 3.13 p electrons, of which the p orbital along the axis of Vzz holds 0.91 electrons, and the two across it 1.11 each on average. These counts move charge from anions to cations, so they compare only between sites with like neighbours, and to about 0.03 electron. In our tests such counts followed large changes of a gradient, but not always those of about 10%. In a few test crystals an s electron was worth about +3.6 mm/s of shift, and a p electron −0.4.", "The remaining notes are on the crystal's structure and ground state.", "In its magnetic order, a distortion shifts atoms by up to 0.02 Å, which is averaged out in the structure that is given."]}, "run_times": {"this_property": ["r²SCAN single point with electric field gradients, 2 runs (18 atoms, spin-polarised): 3.0 min (270 k-points) and 7.5 min (600 k-points) on 16 vCPUs.", "r²SCAN single point (18 atoms, 360 k-points, spin-polarised): 4.3 min on 16 vCPUs (AMD EPYC).", "Together these used 3.9 vCPU-hours."]}}